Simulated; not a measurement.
{"formula": "CaZn2F6", "space_group": "P-31m", "property": "infrared spectrum", "method": {"name": "r²SCAN, from the harmonic vibrations at Γ and the Born charges", "program": "dft", "known_error": "In our tests of r²SCAN on 200 measured infrared and Raman lines of 41 crystals, half of the frequencies were within 1.6% and nine in ten within 7%, soft ones worst, but no intensity was compared with a measurement."}, "notes": ["By symmetry, the optical modes are 2A1g + 4Eg, seen in Raman spectra alone; 3A2u + 4Eu, seen in infrared spectra alone; and A1u + 2A2g, seen in neither.", "Only a few kinds of bond are examined in naming a mode's motion, so it may also stretch others.", "The lines are at their harmonic, transverse frequencies. Stability away from Γ wasn't calculated. Intensities are areas, averaged over directions and for a mole of the formula as it's written. A relative one has the largest as 100, and is null where symmetry forbids the line. Brackets give the direction of the field that is absorbed. Only the main shares of the kinetic energy are given.", "The remaining notes are on the crystal's structure and ground state.", "The gap of a halide in r²SCAN is typically 25 to 35% too narrow, by our tests."], "values": {"infrared_active_lines": 7, "strongest_line_cm-1": 332, "its_intensity_km_per_mol": 1053, "total_intensity_km_per_mol": 2122, "highest_polar_longitudinal_frequency_cm-1": 491, "lines": [{"frequency_cm-1": 104, "symmetry": "A2g", "relative_intensity": null, "raman_active": false, "kinetic_energy": "Zn 89%"}, {"frequency_cm-1": 124, "symmetry": "A2u (∥ c)", "relative_intensity": 12, "raman_active": false, "kinetic_energy": "F 75%, Ca 22%"}, {"frequency_cm-1": 146, "symmetry": "Eg", "relative_intensity": null, "raman_active": true, "kinetic_energy": "F 91%"}, {"frequency_cm-1": 176, "symmetry": "Eu (⊥ c)", "relative_intensity": 32, "raman_active": false, "kinetic_energy": "F 85%"}, {"frequency_cm-1": 216, "symmetry": "Eu (⊥ c)", "relative_intensity": 2, "raman_active": false, "kinetic_energy": "Ca 68%, Zn 22%"}, {"frequency_cm-1": 230, "symmetry": "Eg", "relative_intensity": null, "raman_active": true, "kinetic_energy": "Zn 81%, F 19%"}, {"frequency_cm-1": 234, "symmetry": "A1g", "relative_intensity": null, "raman_active": true, "kinetic_energy": "F 100%"}, {"frequency_cm-1": 259, "symmetry": "Eg", "relative_intensity": null, "raman_active": true, "kinetic_energy": "F 100%", "motion": "stretches Zn–F"}, {"frequency_cm-1": 279, "symmetry": "A2u (∥ c)", "relative_intensity": 0, "raman_active": false, "kinetic_energy": "Ca 56%, Zn 34%"}, {"frequency_cm-1": 313, "symmetry": "Eu (⊥ c)", "relative_intensity": 5, "raman_active": false, "kinetic_energy": "F 89%", "motion": "stretches Zn–F"}, {"frequency_cm-1": 332, "symmetry": "Eu (⊥ c)", "relative_intensity": 100, "raman_active": false, "kinetic_energy": "F 76%", "motion": "stretches Zn–F"}, {"frequency_cm-1": 340, "symmetry": "A2g", "relative_intensity": null, "raman_active": false, "kinetic_energy": "F 89%", "motion": "stretches Zn–F"}, {"frequency_cm-1": 348, "symmetry": "A2u (∥ c)", "relative_intensity": 51, "raman_active": false, "kinetic_energy": "F 75%, Zn 18%", "motion": "stretches Zn–F"}, {"frequency_cm-1": 409, "symmetry": "Eg", "relative_intensity": null, "raman_active": true, "kinetic_energy": "F 90%", "motion": "stretches Zn–F"}, {"frequency_cm-1": 411, "symmetry": "A1u", "relative_intensity": null, "raman_active": false, "kinetic_energy": "F 100%", "motion": "stretches Zn–F"}, {"frequency_cm-1": 458, "symmetry": "A1g", "relative_intensity": null, "raman_active": true, "kinetic_energy": "F 100%", "motion": "stretches Zn–F"}]}, "structure": {"cell": {"a": 5.25, "c": 4.883}, "sites": [["Ca", "1a", 0, 0, 0], ["Zn", "2d", "1/3", "2/3", 0.5], ["F", "6k", 0.3516, 0, 0.2746]], "relaxed_in": "r²SCAN", "starting_structure": "a calculated one from the Alexandria database"}, "ground_state": {"method": "r²SCAN", "program": "dft", "energy_above_hull_meV_per_atom": 17, "magnetic_order": "none"}, "notes_on_the_results": {"notes": ["The Born charges, as means over directions and each element's atoms, are 2.43 for Ca, 2.17 for Zn and −1.13 for F. A line's dipole needn't follow from the mean Born charges, since their principal values run from −1.44 to −0.73 for F."]}, "run_times": {"this_property": ["r²SCAN DFPT Γ-point phonons, permittivity and Born charges with their ground state (9 atoms, 96 k-points, further k-points of its own for the field's response): 13 s on 16 vCPUs (AMD EPYC)."]}}